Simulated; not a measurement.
{"formula": "Yb2S3", "space_group": "R-3c", "property": "Bader charges", "method": {"name": "r²SCAN, with Bader's analysis of the density", "program": "our DFT code", "known_error": "In our tests on over 100 crystals, our DFT code's and VASP's mean charges of an element differed by 0.01 e in the median, and by about 0.3 e at most, in perchlorates, where our DFT code's match a calculation with all the electrons."}, "notes": ["A Bader charge is not an oxidation state: in a salt it's usually smaller, and in an alloy it also counts how the atoms share the space.", "Our own script averages the atoms' charges, and gives any maximum of the density on a bond between two like atoms of a non-metal or metalloid to those atoms.", "The values leave out spin–orbit coupling.", "The remaining notes are on the crystal's structure and ground state.", "A real form can lie above another if it is made at high pressure or temperature. DFT can also misrank two forms, as r²SCAN puts rutile above anatase, and hcp Co above bcc.", "r²SCAN binds trivalent Yb too weakly, by about 0.6 eV for each Yb atom beyond its usual error, and divalent YbCl₂ by 0.4, in our tests against measurement. It also puts Yb's filled 4f levels too high, which narrows the gap of a compound of divalent Yb or closes it.", "r²SCAN can give a metal moments that are too large, or that the real one lacks, and can choose the wrong order."], "caution": "Some of these results are doubtful; see the notes after them.", "values": {"mean_charges_e": null}, "structure": {"cell": {"a": 6.807, "c": 18.219}, "sites": [["Yb", "12c", 0, 0, 0.151], ["S", "18e", 0.3028, 0, 0.25]], "relaxed_in": "r²SCAN", "starting_structure": "a measured one from the Crystallography Open Database"}, "ground_state": {"method": "r²SCAN", "program": "our DFT code", "energy_above_hull_meV_per_atom": 96, "magnetic_order": "antiferromagnetic"}, "notes_on_the_results": {"notes": ["A run for this analysis departs from the ground state's: a moment differs by 1.48 μB. So one of the two isn't converged, or they are in different states. For that reason its figures, which follow, don't count as the crystal's values.", "Bader charges, in e, as each element's mean: Yb +1.88 and S −1.25.", "The atoms' regions have mean volumes, in Å³, of: Yb 14.7 and S 30.8.", "The remaining notes are on the crystal's structure and ground state.", "Another structure of this formula, one from the Materials Project in space group Pnma, lies 18 meV per atom below the crystal.", "A distortion to a lower symmetry strains the crystal by up to 1.1% and shifts atoms by up to 0.05 Å, which is averaged out in the structure that is given.", "With an open 4f shell on Yb, the crystal may really have a gap: in our tests r²SCAN left none in NaYbS₂, to which HSE06 gave 2.2 eV.", "Spin–orbit coupling takes the ground state's density of states at the Fermi level from 0.38 to 0.47 per eV per atom."]}, "run_times": {"this_property": ["Our DFT code, r²SCAN single point with Bader charges, with its SCF unconverged (20 atoms, 256 k-points, spin-polarised): 27 min on 16 vCPUs (AMD EPYC).", "Our DFT code, r²SCAN single point with Bader charges (20 atoms, 256 k-points, spin-polarised): 64 min on 32 vCPUs (Intel Xeon).", "Together these used 41 vCPU-hours."]}}